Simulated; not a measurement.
{"reaction": "Mo(OMe)6 → Mo(OMe)5 + OMe", "what": "Loss of OMe from hexamethoxomolybdenum as a radical, in the gas", "ligands": {"OMe": "methoxo"}, "about": "Each species is calculated as one uncharged molecule in vacuum, in its lowest form found, whatever its form in a real solid, liquid or vapour. Molecules are chosen to fill series, and some have never been made.", "series": ["Loss of X from MoX6 as a radical, in the gas", "Loss of OMe from Mo(OMe)Z5 as a radical, in the gas", "Loss of OMe from Mo(OMe)ₙ as a radical, in the gas"], "method": {"program": "The DFT code, in Gaussian basis sets, with all electrons and scalar relativity (X2C).", "structures": "Shapes, conformers and spins were searched with the learned potential OrbMol-v2. The lowest few of each spin were then relaxed in PBE0-D3(BJ), which also gave the harmonic vibrations. That used x2c-TZVPPall on C and H, and the energies' basis on other atoms.", "energies": "Single points on those structures, each with a search for lower electronic states, in x2c-TZVPPall (quadruple zeta from K on) with added diffuse functions, and with no counterpoise correction. Open shells are unrestricted, and so is a singlet where that lowers it. Each species has the spin that is lowest in ωB97M-V, which is the main method. ωB97M(2) is a double hybrid. Its second-order term can fail badly for a partly filled d shell, above all in the first row.", "CCSD(T)": "On restricted Hartree–Fock orbitals, in x2c-TZVPPall, plus MP2's change on going to x2c-QZVPPall with added diffuse functions. Hf to Hg instead have cc-pwCVTZ-PP and cc-pwCVQZ-PP, with core potentials. The valence is correlated, with any shells just under it, and the rest is frozen. It isn't extrapolated to a complete basis.", "thermal_terms": "An ideal gas at 1 bar, of rigid rotors with PBE0-D3(BJ)'s unscaled harmonic vibrations. The entropy of modes under about 100 cm⁻¹ is damped by Grimme's formula. Only one conformer counts, so entropies and free energies of floppy molecules are rough. All the methods share these terms, and the spin–orbit shift.", "charges_and_bond_orders": "Intrinsic charges and spin populations come from the DFT code's own form of intrinsic atomic orbitals, and bond orders are Wiberg–Mayer indices in similar orbitals.", "spin_orbit_coupling": "Its shift is that of self-consistent two-component PBE0, in a triple-zeta basis with spin–orbit core potentials on heavy atoms. A light degenerate radical has its first-order lowering instead, and a free F, Cl or Br atom has its hydride's shift plus that lowering (an atom's from the DFT code's built-in PBE atom)."}, "check_against_measurements": "This reaction counts as unchecked, as the check had too few cases like it. On 30 measured transition metals' bond enthalpies (nearly all to F, Cl or methyl, and none of them to Zr or Hf), ωB97M-V is off by a mean of 18 kJ/mol (4.8%), and passes the marks that were set beforehand.", "check_of_the_search": "Of 139 random reactions that were searched again, with 2.5 times the effort and other random starts, 0 of 263 species and 2 of 32 saddles came out over 4 kJ/mol lower. The largest fall in a barrier was 41 kJ/mol (13%). The reaction enthalpies moved by a mean of 0.1 kJ/mol (0.04%). That leaves out 1 whose repeat hadn't ended.", "doubts": ["Some of these results are doubtful; see the notes after them."], "products_less_reactants": {"enthalpy_at_298_K_kJ_per_mol": {"ωB97M-V": 206.2, "PBE0-D3(BJ)": 206.9, "r²SCAN-D4": 251.1, "ωB97M(2)": 239.1, "CCSD(T)": 235.1}, "agreement": "The 5 values agree on its sign. They span 45 kJ/mol, or 22% of ωB97M-V's.", "its_parts_kJ_per_mol": {"ωB97M-V electronic energy": 220.0, "spin–orbit shift": -1.0, "PBE0-D3(BJ) zero-point energy": -17.2, "heating to 298 K": 4.3}, "PBE0-D3(BJ)_entropy_at_298_K_J_per_mol_K": 205, "ωB97M-V_Gibbs_energy_at_1_bar_kJ_per_mol": {"298 K": 145, "500 K": 104, "700 K": 64}, "D3(BJ)_dispersion's_part_of_PBE0's_value_kJ_per_mol": 14.1}, "the_broken_bond_in_PBE0-D3(BJ)": {"ligand": "OMe", "distances_Å": {"Mo–O": 1.905}, "bond_order": 0.81, "relaxed_force_constant_N_per_m": 280, "ligand's_intrinsic_charge_e": -0.34, "ligand's_Bader_charge_e": -0.5, "electronic_energy_to_part_the_unrelaxed_fragments_kJ_per_mol": 343, "their_relaxation_afterwards_kJ_per_mol": {"the rest": -118, "the ligand": -4}}, "ceilings_on_the_rate": {"method": "A rough ceiling, as no path was searched: the equilibrium constant, times the rate at which the two products would rejoin if every collision of hard spheres 5 Å across did so, and at most kT/h. A barrier to rejoining, a change of spin or the need to line up makes the real rate lower, perhaps by powers of ten. It's the forward rate alone, in the high-pressure limit, so a small molecule at a reactor's pressure can be far slower, and a surface far faster. The rates aren't checked against measurements, and an error of 10 kJ/mol changes one 8-fold at 300 °C. The methods share their entropies, whose error can be tenfold too, and isn't in the spread.", "200 °C": {"log10_of_the_rate_per_s": {"ωB97M-V": -2.2, "PBE0-D3(BJ)": -2.3, "r²SCAN-D4": -7.2, "ωB97M(2)": -5.9, "CCSD(T)": -5.4}, "spread_across_methods_in_powers_of_ten": 5.0, "in_ωB97M-V": {"set_by": "the products' parting", "ΔH_kJ_per_mol": 205, "log10_of_the_prefactor_of_exp(−ΔH/RT)_per_s": 20.4}}, "300 °C": {"log10_of_the_rate_per_s": {"ωB97M-V": 1.7, "PBE0-D3(BJ)": 1.6, "r²SCAN-D4": -2.4, "ωB97M(2)": -1.3, "CCSD(T)": -1.0}, "spread_across_methods_in_powers_of_ten": 4.1, "in_ωB97M-V": {"set_by": "the products' parting", "ΔH_kJ_per_mol": 204, "log10_of_the_prefactor_of_exp(−ΔH/RT)_per_s": 20.3}}, "400 °C": {"log10_of_the_rate_per_s": {"ωB97M-V": 4.4, "PBE0-D3(BJ)": 4.3, "r²SCAN-D4": 0.9, "ωB97M(2)": 1.8, "CCSD(T)": 2.1}, "spread_across_methods_in_powers_of_ten": 3.5, "in_ωB97M-V": {"set_by": "the products' parting", "ΔH_kJ_per_mol": 203, "log10_of_the_prefactor_of_exp(−ΔH/RT)_per_s": 20.2}}}, "species": [{"species": "Mo(OMe)6", "name": "hexamethoxomolybdenum", "formula": "C6H18MoO6", "spin": "singlet", "starts_relaxed": {"by the learned potential": 48, "by DFT, until clearly higher": 2}, "in_PBE0-D3(BJ)": {"bonds_to_the_centre": [{"ligand": "OMe", "count": 4, "distances_Å": {"Mo–O": 1.9}, "bond_order": 0.83, "relaxed_force_constant_N_per_m": 288, "ligand's_intrinsic_charge_e": -0.32}, {"ligand": "OMe", "count": 2, "distances_Å": {"Mo–O": 1.88}, "bond_order": 0.9, "relaxed_force_constant_N_per_m": 307, "ligand's_intrinsic_charge_e": -0.28}], "angles_degrees": {"O–Mo–O": [83, 85, 87, 88, 89, 102, 103, 166]}, "centre's_charge_e": {"intrinsic": 1.89, "Bader": 2.9}, "dipole_moment_D": 0.18, "highest_filled_level_eV": -7.44, "orbital_gap_eV": 5.15, "zero_point_energy_kJ_per_mol": 663.2, "entropy_at_298_K_J_per_mol_K": 598, "strongest_harmonic_infrared_bands_[cm⁻¹,km/mol]": [[582, 933], [1120, 355], [1135, 401], [1145, 289], [1179, 274]], "atoms_Å": "Mo 0.000 0.000 0.000; C -1.163 0.119 -2.737; O -1.202 -0.353 -1.429; H -0.167 -0.006 -3.177; H -1.895 -0.419 -3.344; H -1.401 1.189 -2.749; C 1.409 -1.866 -1.842; O 1.342 -0.642 -1.183; H 1.609 -2.664 -1.117; H 0.464 -2.101 -2.344; H 2.214 -1.842 -2.580; C -0.304 -2.119 2.120; O 0.119 -1.659 0.876; H -0.213 -3.208 2.142; H 0.317 -1.697 2.918; H -1.342 -1.827 2.300; C 0.180 3.002 0.194; O -0.141 1.817 -0.461; H 0.125 3.826 -0.521; H -0.525 3.194 1.009; H 1.187 2.940 0.616; C 2.609 -0.001 1.393; O 1.404 0.640 1.117; H 3.165 -0.169 0.463; H 2.444 -0.976 1.866; H 3.208 0.627 2.058; C -2.725 0.834 0.790; O -1.524 0.212 1.123; H -2.568 1.881 0.509; H -3.187 0.322 -0.062; H -3.404 0.787 1.646"}}, {"species": "Mo(OMe)5", "name": "pentamethoxomolybdenum", "formula": "C5H15MoO5", "spin": "doublet", "⟨S²⟩_in_ωB97M-V": 0.754, "starts_relaxed": {"by the learned potential": 40, "by DFT, until clearly higher": 1}, "in_PBE0-D3(BJ)": {"bonds_to_the_centre": [{"ligand": "OMe", "count": 2, "distances_Å": {"Mo–O": 1.873}, "bond_order": 0.9, "relaxed_force_constant_N_per_m": 336, "ligand's_intrinsic_charge_e": -0.34}, {"ligand": "OMe", "count": 1, "distances_Å": {"Mo–O": 1.914}, "bond_order": 0.82, "relaxed_force_constant_N_per_m": 327, "ligand's_intrinsic_charge_e": -0.37}, {"ligand": "OMe", "count": 1, "distances_Å": {"Mo–O": 1.85}, "bond_order": 0.93, "relaxed_force_constant_N_per_m": 362, "ligand's_intrinsic_charge_e": -0.31}, {"ligand": "OMe", "count": 1, "distances_Å": {"Mo–O": 1.929}, "bond_order": 0.79, "relaxed_force_constant_N_per_m": 302, "ligand's_intrinsic_charge_e": -0.4}], "angles_degrees": {"O–Mo–O": [87, 88, 89, 90, 92, 94, 119, 121, 174]}, "centre's_charge_e": {"intrinsic": 1.76, "Bader": 2.6}, "centre's_intrinsic_spin_population": 0.91, "dipole_moment_D": 1.13, "highest_filled_level_eV": -5.62, "orbital_gap_eV": 3.47, "zero_point_energy_kJ_per_mol": 550.5, "entropy_at_298_K_J_per_mol_K": 570, "strongest_harmonic_infrared_bands_[cm⁻¹,km/mol]": [[576, 254], [1094, 335], [1106, 630], [2998, 188], [3027, 250]], "atoms_Å": "Mo 0.000 0.000 0.000; C 2.236 0.448 1.942; O 1.221 0.914 1.088; H 2.322 -0.639 1.897; H 3.185 0.901 1.644; H 2.010 0.754 2.967; C -2.848 0.085 0.888; O -1.624 -0.594 0.732; H -3.641 -0.508 0.425; H -3.067 0.188 1.954; H -2.819 1.075 0.429; C -0.178 2.912 -0.627; O -0.810 1.689 -0.393; H 0.228 2.944 -1.645; H -0.896 3.729 -0.516; H 0.649 3.064 0.077; C 1.173 -1.349 -2.393; O 0.375 -0.372 -1.773; H 0.560 -1.915 -3.098; H 1.982 -0.860 -2.941; H 1.598 -2.027 -1.648; C 0.186 -2.880 0.952; O 0.773 -1.663 0.599; H 0.201 -3.573 0.102; H 0.748 -3.340 1.771; H -0.855 -2.743 1.263"}}, {"species": "OMe", "name": "methoxyl radical", "formula": "CH3O", "smiles": "C[O]", "spin": "doublet", "⟨S²⟩_in_ωB97M-V": 0.754}], "notes_on_the_results": {"doubts": ["ωB97M-V's reaction energy is 29 kJ/mol below CCSD(T)'s 249 (both electronic), so the main value is unsure."]}, "run_times": ["search over shapes, conformers and spins, with the learned potential OrbMol-v2, 3 runs (5 to 31 atoms): 16 to 436 s each on 4 vCPUs (AMD EPYC).", "PBE0-D3(BJ) relaxations and vibrations, in the DFT code, 2 runs (26 to 31 atoms): 505 to 826 s each on 16 vCPUs (AMD EPYC).", "single points in four functionals, with PBE0's charges and bond orders, in the DFT code, 2 runs (26 to 31 atoms): 208 to 238 s each on 16 vCPUs (AMD EPYC).", "PBE0-D3(BJ) relaxations and vibrations, in the DFT code (5 atoms): 26 s on 4 vCPUs (AMD EPYC).", "single points in four functionals, with PBE0's charges and bond orders, in the DFT code (5 atoms): 17 s on 4 vCPUs (AMD EPYC).", "PBE0 single points without and with spin–orbit coupling, in the DFT code (31 atoms): 34 s on 16 vCPUs (AMD EPYC).", "CCSD(T) in a triple-zeta basis, and MP2 in a quadruple-zeta one, in the DFT code, 2 runs (26 to 31 atoms): 71 to 135 s each on one H200.", "PBE0 single points without and with spin–orbit coupling, in the DFT code (26 atoms): 192 s on 8 vCPUs (AMD EPYC).", "PBE0 single points without and with spin–orbit coupling, in the DFT code (5 atoms): 7 s on 4 vCPUs (AMD EPYC).", "CCSD(T) in a triple-zeta basis, and MP2 in a quadruple-zeta one, in the DFT code (5 atoms): 16 s on 4 vCPUs (AMD EPYC).", "PBE0-D3(BJ) single points of the two unrelaxed fragments, in the DFT code (26 atoms): 52 s on 8 vCPUs (AMD EPYC)."]}